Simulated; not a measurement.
{"formula": "BaZn2(PO4)2", "space_group": "P2_1/c", "property": "electric field gradients and quadrupole couplings", "method": {"name": "r²SCAN", "program": "dft", "known_error": "In our tests on 74 crystals, 83 quadrupole couplings of various elements lay typically 10% from the measured ones, and within 25% four times in five, though small ones can be far off."}, "notes": ["The gradients are for atoms at rest. Vzz is the tensor's principal value of largest size. A coupling is the size of eQVzz/h, for the isotope's tabulated quadrupole moment Q (Stone, IAEA, INDC(NDS)-0833, 2021). A site's number counts its element's sites in the structure's order.", "The remaining notes are on the crystal's structure and ground state.", "The gap in r²SCAN is typically 20 to 30% too narrow, by our tests."], "caution": "Some of these results are doubtful; see the notes after them.", "values": {"sites": {"Ba": {"Vzz_1e21_V_per_m2": -7.09, "asymmetry": 0.97, "isotope": "137Ba", "quadrupole_coupling_size_MHz": 40.5, "highest_NQR_line_MHz": 23.2}, "Zn1": {"Vzz_1e21_V_per_m2": 2.82, "asymmetry": 0.74, "Vzz_axis": "at 83° to its shortest bond (to O)", "isotope": "67Zn", "quadrupole_coupling_size_MHz": 8.33, "highest_NQR_line_MHz": 2.3}, "Zn2": {"Vzz_1e21_V_per_m2": -3.03, "asymmetry": 0.97, "isotope": "67Zn", "quadrupole_coupling_size_MHz": 8.95, "highest_NQR_line_MHz": 2.38}, "P1": {"Vzz_1e21_V_per_m2": 0.6, "asymmetry": 0.76}, "P2": {"Vzz_1e21_V_per_m2": -0.61, "asymmetry": 0.53}, "O1": {"Vzz_1e21_V_per_m2": 8.96, "asymmetry": 0.52, "isotope": "17O", "quadrupole_coupling_size_MHz": 5.54, "highest_NQR_line_MHz": 1.59}, "O2": {"Vzz_1e21_V_per_m2": 8.89, "asymmetry": 0.38, "isotope": "17O", "quadrupole_coupling_size_MHz": 5.51, "highest_NQR_line_MHz": 1.61}, "O3": {"Vzz_1e21_V_per_m2": 8.89, "asymmetry": 0.43, "isotope": "17O", "quadrupole_coupling_size_MHz": 5.5, "highest_NQR_line_MHz": 1.6}, "O4": {"Vzz_1e21_V_per_m2": 8.93, "asymmetry": 0.3, "isotope": "17O", "quadrupole_coupling_size_MHz": 5.53, "highest_NQR_line_MHz": 1.63}, "O5": {"Vzz_1e21_V_per_m2": 9.79, "asymmetry": 0.33, "isotope": "17O", "quadrupole_coupling_size_MHz": 6.06, "highest_NQR_line_MHz": 1.78}, "O6": {"Vzz_1e21_V_per_m2": 9.51, "asymmetry": 0.58, "isotope": "17O", "quadrupole_coupling_size_MHz": 5.89, "highest_NQR_line_MHz": 1.67}, "O7": {"Vzz_1e21_V_per_m2": 9.11, "asymmetry": 0.41, "isotope": "17O", "quadrupole_coupling_size_MHz": 5.64, "highest_NQR_line_MHz": 1.64}, "O8": {"Vzz_1e21_V_per_m2": 9.07, "asymmetry": 0.61, "isotope": "17O", "quadrupole_coupling_size_MHz": 5.61, "highest_NQR_line_MHz": 1.58}}}, "structure": {"cell": {"a": 8.594, "b": 9.773, "c": 9.141, "beta": 91.41}, "sites": [["Ba", "4e", 0.2466, 0.0843, 0.1041], ["Zn", "4e", 0.085, 0.6814, 0.0586], ["Zn", "4e", 0.4271, 0.0745, 0.7102], ["P", "4e", 0.0578, 0.0888, 0.742], ["P", "4e", 0.4528, 0.7029, 0.0734], ["O", "4e", 0.0058, 0.0513, 0.3076], ["O", "4e", 0.045, 0.6328, 0.6294], ["O", "4e", 0.0521, 0.1921, 0.6159], ["O", "4e", 0.226, 0.0799, 0.8042], ["O", "4e", 0.297, 0.6528, 0.0096], ["O", "4e", 0.4216, 0.1933, 0.5443], ["O", "4e", 0.4446, 0.6462, 0.6237], ["O", "4e", 0.4947, 0.1111, 0.2962]], "relaxed_in": "r²SCAN", "starting_structure": "a measured one from the Crystallography Open Database"}, "ground_state": {"method": "r²SCAN", "program": "dft", "energy_above_hull_meV_per_atom": 0, "magnetic_order": "none"}, "notes_on_the_results": {"notes": ["Where the asymmetry is near 1, Vzz's sign and axis say little."]}, "run_times": {"this_property": ["r²SCAN single point with electric field gradients (52 atoms, 54 k-points): 27 s on 16 vCPUs (AMD EPYC)."]}}